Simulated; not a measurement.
{"formula": "Y2MgSn9", "space_group": "P4/mmm", "property": "Mössbauer parameters", "of": {"nucleus": "119Sn"}, "method": {"name": "r²SCAN", "program": "dft", "known_error": "In our tests its isomer shifts missed 27 measured ones by 0.12 mm/s on average, and its splittings were typically a quarter off, and too large for tin(II)."}, "notes": ["The parameters are for atoms at rest. Velocities are for the γ ray of 23.87 keV. The splitting has the sign of eQVzz, for the excited level's tabulated quadrupole moment Q of −132 mb (Stone, IAEA, INDC(NDS)-0833, 2021). A site's number counts its element's sites in the structure's order.", "The isomer shift is against CaSnO₃ or SnO₂, from the density at the nucleus by a straight line that is fitted to the measured shifts of 27 sites. How well it ranks similar crystals hasn't been tested.", "Spin–orbit coupling is left out, which can move the gradients at and beside Sn. In our tests it moved some heavy elements' by next to nothing, and Bi's in Bi₂Se₃ by over half.", "The remaining notes are on the crystal's structure and ground state.", "r²SCAN puts grey tin, the reference for Sn, about 0.1 eV per atom too far below white tin, the metal (against the real difference in Mehl et al., arXiv:2010.07168). So a metal's formation energy can be about 0.1 eV too high for each Sn atom, as our fit to measured intermetallics also finds, with a wide scatter. That changes its energy above the hull only where elemental Sn is a competing phase."], "structure": {"cell": {"a": 4.625, "c": 14.463}, "sites": [["Y", "2g", 0, 0, 0.3405], ["Mg", "1a", 0, 0, 0], ["Sn", "1c", 0.5, 0.5, 0], ["Sn", "2e", 0, 0.5, 0.5], ["Sn", "2h", 0.5, 0.5, 0.3304], ["Sn", "4i", 0, 0.5, 0.1637]], "relaxed_in": "r²SCAN", "starting_structure": "a calculated one from the Alexandria database"}, "values": {"sites": {"Sn1": {"isomer_shift_mm_per_s": 2.79, "quadrupole_splitting_mm_per_s": -0.53, "Vzz_1e21_V_per_m2": 6.41, "asymmetry": 0, "Vzz_axis": "along c"}, "Sn2": {"isomer_shift_mm_per_s": 2.42, "quadrupole_splitting_mm_per_s": -1.38, "Vzz_1e21_V_per_m2": 16.6, "asymmetry": 0.01, "Vzz_axis": "at right angles to c"}, "Sn3": {"isomer_shift_mm_per_s": 2.46, "quadrupole_splitting_mm_per_s": -1.63, "Vzz_1e21_V_per_m2": 19.7, "asymmetry": 0, "Vzz_axis": "along c"}, "Sn4": {"isomer_shift_mm_per_s": 2.64, "quadrupole_splitting_mm_per_s": -0.75, "Vzz_1e21_V_per_m2": 8.96, "asymmetry": 0.19, "Vzz_axis": "at right angles to c"}}, "mean_isomer_shift_mm_per_s": 2.57}, "ground_state": {"method": "r²SCAN", "program": "dft", "energy_above_hull_meV_per_atom": 116, "magnetic_order": "none"}, "notes_on_the_results": {"notes": ["By Löwdin's projections, Sn2's valence shell holds 1.51 s and 2.59 p electrons, of which the p orbital along the axis of Vzz holds 0.73 electrons, and the two across it 0.93 each on average; Sn3's valence shell holds 1.53 s and 2.58 p electrons, of which the p orbital along the axis of Vzz holds 0.70 electrons, and the two across it 0.94 each on average; Sn4's valence shell holds 1.63 s and 2.59 p electrons, of which the p orbital along the axis of Vzz holds 0.74 electrons, and the two across it 0.93 each on average. These counts move charge from anions to cations, so they compare only between sites with like neighbours, and to about 0.03 electron. In our tests such counts followed large changes of a gradient, but not always those of about 10%. In a few test crystals an s electron was worth about +3.6 mm/s of shift, and a p electron −0.4."]}, "run_times": {"this_property": ["r²SCAN single point with electric field gradients (12 atoms, 588 k-points): 11 s on 16 vCPUs (AMD EPYC).", "r²SCAN single point with electric field gradients (12 atoms, 288 k-points): 22 s on 4 vCPUs (AMD EPYC).", "r²SCAN single point (12 atoms, 288 k-points): 50 s on 4 vCPUs (Intel Xeon).", "Together these used 7.7 vCPU-minutes."]}}